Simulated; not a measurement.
{"material": "amorphous Si₅₁Ca₄₉ oxide", "family": "silicate glasses and oxynitrides", "design": {"base": "Si", "second": "Ca", "second_percent": 49, "third": null, "third_percent": 0, "fourth": null, "fourth_percent": 0, "nitrogen": 0}, "nominal_atomic_percent": {"Ca": 19.52, "O": 60.16, "Si": 20.32}, "method": "One cell of this glass, which learned potentials quenched from the melt and DFT then relaxed. One cell's values scatter about the glass's. Springs kept the hot anions from pairing. So fast a quench leaves more disorder than a real glass has, and the composition may really crystallise or unmix. VASP then calculated the cells in r²SCAN+rVV10 at one k-point, without spin. A learned potential proposes how the ions follow a strain or a field, and directions in which it slides are pinned. That can leave one cell's modulus a fifth too high. The moduli are Voigt's averages, an upper bound. Neighbours are counted within 1.32 times the cation's usual distance to its three nearest anions, and their means are over the cations. The mean bond length averages each kind of bond's median. The formation energy is from the elements' crystals and molecules, with no correction. The electrons' responses are plain r²SCAN's. The spectrum is of independent electrons on a finer mesh, with the empty bands raised by HSE06's shift. Tauc's line is fitted where α is 30,000 to 200,000 per cm, and no gap is given where it ends well below the cells' lowest transitions. The index is at 633 nm, from ε∞ in a finite field, with that spectrum's dispersion.", "check_against_measurements": {"summary": "Against measurements on dense films and bulk glasses of oxides and oxynitrides, this method's mean error, and its root-mean-square error in a change, were: density 1% low and 5% (45 cases); Young's modulus 18% low and 21% (29 cases); index 1% high and 3% (34 cases); dielectric constant κ 3% low and 37% (76 cases); Tauc gap 13% low and 23% (31 cases, and 1 with no value). Over amorphous materials of all sorts, they were 1% high and 2% for 50 bond lengths, and 1% high and 13% for 53 coordination numbers. No formation energy or thermal conductivity was compared.", "properties": {"density": {"bar": "met", "least_change_taken_as_resolved": "12%"}, "Young's modulus": {"bar": "missed, with an error in a change of 21% (23% among films), against a bar of 11% and 64% for predicting no change", "least_change_taken_as_resolved": "26%"}, "refractive index": {"bar": "missed, with an error in a change of 4.1% among films, against a bar of 3.5% and 19% for predicting no change", "least_change_taken_as_resolved": "7%"}, "dielectric constant κ": {"bar": "missed, with an error in a change of 37% (45% among films), against a bar of 15% and 90% for predicting no change", "least_change_taken_as_resolved": "57%"}, "Tauc gap": {"bar": "missed, with an error in a change of 23%, against a bar of 9% and 39% for predicting no change", "least_change_taken_as_resolved": "26%"}, "mean bond length": {"bar": "missed, with an error in a change of 2.7% among films, against a bar of 2% and 22% for predicting no change", "least_change_taken_as_resolved": "4%"}, "mean coordination number": {"bar": "missed, with an error in a change of 13% (15% among films), against a bar of 10% and 69% for predicting no change", "least_change_taken_as_resolved": "17%"}}}, "atoms_in_the_cell": {"Ca": 19, "O": 59, "Si": 20}, "density_g_per_cm3": 2.871, "youngs_modulus_gpa": 72.947, "mean_coordination": 5.051, "mean_bond_length_angstrom": 2.078, "formation_energy_ev_per_atom": -3.207, "bulk_modulus_gpa": 68.724, "shear_modulus_gpa": 27.567, "failures": [], "structure_from_the_learned_potential": {"cubic_cell_side_angstrom": 10.955, "positions_angstrom": {"Ca": [[0.909, 6.563, 0.037], [3.213, 6.765, 2.728], [6.64, 10.927, 0.068], [8.86, 3.243, 5.952], [10.035, 9.944, 5.295], [10.935, 6.807, 4.457], [7.775, 8.106, 3.267], [7.888, 7.584, 10.45], [10.272, 1.216, 1.467], [3.706, 2.239, 2.141], [3.043, 5.06, 8.293], [3.244, 1.059, 9.58], [0.75, 9.967, 8.526], [9.23, 5.154, 1.709], [4.874, 3.419, 5.424], [4.805, 7.152, 5.519], [2.161, 10.053, 1.22], [3.95, 8.552, 9.502], [2.989, 10.792, 5.494]], "O": [[4.884, 1.556, 3.998], [6.726, 10.557, 4.472], [6.984, 1.097, 2.254], [6.723, 8.975, 1.295], [10.832, 2.721, 10.013], [0.226, 2.896, 7.326], [4.768, 9.427, 5.882], [9.232, 6.81, 7.797], [5.561, 0.821, 6.599], [2.814, 3.391, 6.635], [4.967, 10.535, 2.373], [2.35, 3.285, 9.539], [1.797, 1.652, 0.597], [2.128, 0.921, 7.587], [0.268, 5.152, 8.754], [1.297, 1.671, 5.349], [7.807, 2.602, 4.21], [5.113, 5.314, 4.047], [9.695, 10.57, 7.534], [7.0, 6.492, 6.404], [9.021, 3.679, 8.436], [10.481, 0.579, 3.732], [2.453, 7.296, 4.879], [6.816, 3.781, 6.523], [4.815, 4.491, 10.172], [7.502, 0.967, 8.406], [9.731, 7.46, 1.006], [5.217, 10.8, 9.119], [8.91, 7.961, 5.383], [3.096, 7.583, 7.496], [3.129, 6.356, 10.463], [7.391, 5.994, 2.65], [0.349, 7.736, 9.153], [0.686, 2.684, 2.936], [0.25, 5.31, 2.921], [3.961, 8.552, 1.126], [5.647, 7.091, 10.192], [7.134, 3.2, 10.282], [10.735, 10.035, 1.059], [1.314, 9.285, 6.239], [8.072, 9.685, 9.577], [5.321, 8.04, 3.357], [0.711, 6.751, 6.709], [6.255, 3.637, 2.29], [10.065, 8.656, 3.302], [8.783, 5.334, 10.516], [1.23, 7.969, 1.823], [7.258, 9.785, 6.952], [6.976, 5.275, 8.681], [2.784, 4.282, 2.739], [0.995, 4.208, 0.793], [5.229, 2.423, 8.647], [2.399, 10.041, 9.977], [8.811, 2.906, 1.715], [9.365, 5.403, 5.573], [2.212, 0.499, 3.266], [4.81, 5.352, 7.012], [4.963, 5.772, 1.479], [4.934, 1.936, 0.209]], "Si": [[8.622, 6.654, 6.25], [0.933, 1.313, 3.817], [5.883, 0.994, 8.194], [10.636, 8.585, 1.785], [10.617, 3.611, 8.662], [5.517, 3.047, 10.166], [10.814, 6.657, 8.11], [1.699, 2.279, 6.824], [5.245, 8.911, 2.004], [7.547, 2.642, 2.662], [7.996, 4.377, 9.54], [5.904, 0.505, 3.357], [8.231, 10.423, 8.162], [1.232, 4.151, 2.462], [1.996, 7.798, 6.358], [6.379, 5.153, 7.185], [5.975, 5.222, 2.695], [4.677, 6.005, 10.83], [6.076, 10.311, 5.981], [1.364, 2.96, 10.726]]}}, "structure_relaxed_by_dft": {"cubic_cell_side_angstrom": 10.945, "positions_angstrom": {"Ca": [[0.922, 6.565, 0.027], [3.204, 6.768, 2.725], [6.627, 10.923, 0.071], [8.835, 3.24, 5.943], [10.042, 9.935, 5.291], [10.93, 6.8, 4.458], [7.779, 8.106, 3.27], [7.884, 7.585, 10.461], [10.261, 1.198, 1.453], [3.68, 2.215, 2.139], [3.039, 5.068, 8.29], [3.239, 1.053, 9.569], [0.752, 9.958, 8.531], [9.238, 5.158, 1.699], [4.824, 3.443, 5.405], [4.801, 7.144, 5.509], [2.17, 10.038, 1.219], [3.961, 8.547, 9.49], [2.983, 10.784, 5.503]], "O": [[4.878, 1.567, 3.993], [6.722, 10.553, 4.468], [6.982, 1.102, 2.245], [6.731, 8.976, 1.297], [10.818, 2.717, 10.003], [0.219, 2.89, 7.317], [4.758, 9.412, 5.868], [9.215, 6.799, 7.796], [5.544, 0.816, 6.589], [2.795, 3.408, 6.624], [4.966, 10.528, 2.375], [2.349, 3.283, 9.527], [1.788, 1.646, 0.599], [2.128, 0.923, 7.581], [0.262, 5.149, 8.752], [1.295, 1.661, 5.343], [7.823, 2.591, 4.194], [5.119, 5.319, 4.047], [9.693, 10.554, 7.526], [6.987, 6.479, 6.394], [9.002, 3.676, 8.421], [10.463, 0.57, 3.722], [2.456, 7.282, 4.88], [6.787, 3.766, 6.502], [4.805, 4.487, 10.177], [7.501, 0.973, 8.382], [9.735, 7.444, 1.006], [5.219, 10.792, 9.109], [8.902, 7.96, 5.386], [3.094, 7.577, 7.503], [3.125, 6.357, 10.458], [7.4, 5.997, 2.643], [0.349, 7.739, 9.151], [0.692, 2.673, 2.927], [0.255, 5.303, 2.931], [3.966, 8.546, 1.117], [5.653, 7.087, 10.182], [7.123, 3.187, 10.279], [10.742, 10.017, 1.054], [1.315, 9.278, 6.238], [8.056, 9.681, 9.572], [5.324, 8.031, 3.355], [0.707, 6.748, 6.709], [6.264, 3.642, 2.284], [10.071, 8.642, 3.304], [8.77, 5.331, 10.504], [1.244, 7.952, 1.825], [7.249, 9.77, 6.948], [6.949, 5.257, 8.67], [2.793, 4.274, 2.736], [0.992, 4.208, 0.794], [5.215, 2.424, 8.645], [2.403, 10.031, 9.97], [8.823, 2.912, 1.7], [9.358, 5.396, 5.572], [2.211, 0.483, 3.266], [4.79, 5.349, 7.001], [4.964, 5.779, 1.485], [4.919, 1.925, 0.219]], "Si": [[8.608, 6.649, 6.247], [0.928, 1.302, 3.812], [5.878, 1.001, 8.182], [10.641, 8.569, 1.785], [10.599, 3.608, 8.652], [5.501, 3.041, 10.169], [10.8, 6.653, 8.11], [1.692, 2.281, 6.815], [5.248, 8.906, 2.003], [7.555, 2.645, 2.645], [7.977, 4.369, 9.53], [5.901, 0.516, 3.355], [8.225, 10.412, 8.152], [1.236, 4.145, 2.464], [1.995, 7.789, 6.36], [6.359, 5.14, 7.172], [5.979, 5.228, 2.692], [4.674, 6.004, 10.826], [6.067, 10.297, 5.975], [1.36, 2.959, 10.717]]}}, "run_times": ["melt and quench on the learned potential PET-MAD-S 1.6, 6 runs (98 to 100 atoms): 3,432 to 4,576 s each on 4 vCPUs (AMD EPYC, Intel Xeon).", "r²SCAN+rVV10 relaxation in VASP, 6 runs (98 to 100 atoms): 260 to 556 s each on 16 vCPUs (AMD EPYC, Intel Xeon).", "r²SCAN response to a field in VASP, 4 runs (98 to 100 atoms): 833 to 2,297 s each on 16 vCPUs (AMD EPYC, Intel Xeon).", "r²SCAN+rVV10 force constants in VASP, 4 runs (98 to 100 atoms): 438 to 1,068 s each on 16 vCPUs (AMD EPYC, Intel Xeon).", "r²SCAN+rVV10 elastic constants in VASP, 6 runs (98 to 100 atoms): 647 to 1,082 s each on 16 vCPUs (AMD EPYC, Intel Xeon).", "HSE06 levels in VASP, 4 runs (98 to 100 atoms): 130 to 263 s each on 16 vCPUs (AMD EPYC, Intel Xeon).", "r²SCAN optical spectrum in VASP, 4 runs (98 to 100 atoms): 513 to 703 s each on 16 vCPUs (AMD EPYC, Intel Xeon)."]}